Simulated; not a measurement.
{"formula": "In3GaSb4", "space_group": "P-43m", "property": "barrier to an ion's migration", "of": {"ion": "In", "charge": 3, "mechanism": "interstitial", "path": "the easiest"}, "method": {"name": "r²SCAN+rVV10 in a supercell, on paths from nudged elastic bands in the learned potential PET-MAD", "program": "The DFT code, with UPET 0.3.1 and ASE 3.30 for the paths", "known_error": "For insulators' own interstitials we have compared only four barriers with measurements, and plain r²SCAN was 0.2 to 0.4 eV too low for F in three fluorites, and 0.06 for Ag in AgBr."}, "notes": ["The barrier is the least energy, above the lowest form of one isolated interstitial, at which the hops that were found join into an endless path. The energy to make the interstitial, its binding to other defects, and zero-point motion are left out.", "The potential's own values and the hops' lengths come from structures that the learned potential PET-MAD relaxed and DFT didn't. The potential was trained on r²SCAN, and has no notion of charge.", "The search follows a limited number of forms and hops, and can miss a lower path.", "Fixed settings of the search for hops, unless a run says otherwise: BFGS relaxes the defect's forms to 0.015 eV/Å or for 150 steps, whichever comes first. A band starts with 5 to 9 images between its ends, and has springs of 1 eV/Å² and the improved tangent. FIRE moves it to 0.3 eV/Å or for 25 steps, and then, with its top image climbing and looser limits for the others, to 0.04 eV/Å or for 80 steps. A band that passes a resting place is split there. A top image that hasn't settled is then moved on its own, by BFGS. A hop is given up if its ends relax to other places, if over 0.12 eV/Å is left on its top image, or if an atom jumps over 2.2 Å between images. In a larger cell BFGS relaxes each form and saddle to 0.01 eV/Å or for 110 steps, with a saddle kept from moving along its band. Any band still running 120 minutes into the search is stopped, and so is any relaxation at 180 minutes.", "Fixed settings of DFT's correction of a hop: it takes up to 10 quasi-Newton steps, which start from the potential's force constants and move no atom over 0.2 Å. They end once the next is predicted to change the energy by under 0.02 eV, or 0.06 after the last that is allowed, and that change is added. A saddle whose first forces reach 0.15 eV/Å (rms) is also tested by a step off it, if any step is left.", "The values leave out spin–orbit coupling.", "The remaining notes are on the crystal's structure and ground state.", "With spin–orbit coupling a gap in r²SCAN+rVV10 is usually too narrow, so it needn't be nearer the real one than the gap without."], "caution": "Some of these results are doubtful; see the notes after them.", "values": {"barrier_eV": 0.69, "path_crosses_the_crystal": "in all three directions", "hops_calculated_in_DFT": [{"between": "form C and form B", "length_Å": 2.77, "direction": "along ⟨111⟩", "saddle_above_the_lowest_form_eV": 0.69}, {"between": "form B and form B", "atoms_move_by_Å": [2.78, 2.78], "saddle_above_the_lowest_form_eV": 0.88}], "energy_above_the_lowest_form_eV": {"form A": 0.0, "form C": 0.09, "form B": 0.12}, "neighbours_of_the_moving_ion": {"at_the_limiting_saddle": "3 Sb at 2.82 Å, 1 Ga at 2.96 Å and 2 In at 2.97 Å", "nearest_other_atom_there": "Sb at 4.06 Å", "nearest_Sb_there_had_they_not_moved": "2.62 to 2.67 Å"}, "by_the_learned_potential_alone": {"barrier_without_size_correction_eV": 1.05, "energies_along_the_limiting_hop_without_size_correction_eV": [0.25, 0.41, 0.85, 1.05, 0.78, 0.29, 0.15], "limiting_hop_bows_by_Å": 0.0}}, "structure": {"cell": {"a": 6.418}, "sites": [["In", "3c", 0, 0.5, 0.5], ["Ga", "1a", 0, 0, 0], ["Sb", "4e", 0.2409, 0.2409, 0.2409]], "relaxed_in": "r²SCAN+rVV10", "starting_structure": "an ordered model of a disordered alloy, made by putting other elements into a structure from the Materials Project or the Crystallography Open Database and relaxing it with the learned potential PET-OMat"}, "ground_state": {"method": "r²SCAN+rVV10", "program": "dft", "energy_above_hull_meV_per_atom": 12, "magnetic_order": "none"}, "notes_on_the_results": {"notes": ["The supercell has 64 atoms and repeats every 12.8 Å, with the crystal's lattice held. The interstitial is made by adding In³⁺, against a uniform background charge, so no polaron goes with it. The crystal's gap is too narrow to tell whether the interstitial keeps that charge, or passes some of it to the bands.", "As the potential relaxes it in this supercell, without DFT, the interstitial can rest in several forms. Form A is at (0.50, 0.50, 0.50), with 4 Sb at 2.99 Å and 6 In at 3.29 Å. Form B, which is 0.15 eV higher, is at (0.25, 0.25, 0.75), with 1 Ga at 2.91 Å and 3 In at 2.99 Å. Form C, which is 0.25 eV higher, is at (0.00, 0.00, 0.50), with 4 Sb at 2.90 Å, 2 Ga at 3.30 Å and 4 In at 3.30 Å.", "For the lowest interstitial and 1 of the other forms, DFT's energy is that of a structure which the potential relaxed and DFT didn't, since DFT's forces on it were already small.", "The barrier isn't corrected for the strain between the defect and its periodic copies, which is often worth 0.1 eV. The potential's correction, from a cell of 256 atoms (22.2 Å), wasn't applied, since the potential is too far from r²SCAN+rVV10 here.", "On the potential's interstitial and saddle, r²SCAN+rVV10 found forces of 0.09 eV/Å (rms). Relaxing the saddle in r²SCAN+rVV10 moved atoms by up to 0.10 Å. That took 1 step for the saddle.", "In the supercell the potential has 1.05 eV for the saddle that limits its own easiest path, and on the same structures, with no atom moved, a second potential, PET-OMat, has 1.04 eV.", "The remaining notes are on the crystal's structure and ground state.", "Another structure of this formula, one from Alexandria in space group I-42m, lies 7 meV per atom below the crystal.", "In r²SCAN+rVV10, a gap as narrow as this crystal's is often half the real one, or less."]}, "run_times": {"this_property": ["The learned potential PET-MAD, relaxations and nudged elastic bands for an interstitial's hops (65 atoms, at least 4 paths, minima and saddles relaxed again with 257 atoms): 62 s on 16 vCPUs (Intel Xeon).", "The learned potential PET-MAD, finite-difference Hessian to precondition DFT's steps, 5 runs (65 atoms): 49 to 55 s each on 4 vCPUs, summing to 4.4 min.", "r²SCAN+rVV10 single point (65 atoms, 4 k-points, charged cell): 52 s on 4 vCPUs (AMD EPYC).", "r²SCAN+rVV10 single point, 7 runs (65 atoms, 4 k-points, charged cell): 12 to 29 s each on 16 vCPUs (AMD EPYC), summing to 2.4 min.", "Together these used 76 vCPU-minutes."]}}